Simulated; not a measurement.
{"formula": "FeNb2O6", "space_group": "Pbcn", "property": "surface energy and band edges", "of": {"face": "(1 0 0)", "terminations": ["half a plane of Fe, with O at 1.15 Å beneath it as cut", "half a plane of Fe, with O at 1.15 Å beneath it as cut"]}, "method": {"name": "r²SCAN+U (U = 2.5 eV on Fe) on a slab", "program": "dft"}, "notes": ["Those differ slightly, which adds to the error of any difference between the runs, and can by itself fail a check.", "The cut leaves half of one plane on each side, and a face that ends in a whole plane can have very different values.", "The cut breaks 20.6 Fe–O (2.11 to 2.14 Å) bonds per nm², for the two new faces together.", "The slab's two sides end in the same planes, but their atoms may lie differently, so its energy and stress are their means, and any pair of numbers has one for each.", "In the slab, the orbitals that have a U started from the crystal's own filling. The free atoms were slightly shaken. The outer ions' other fillings weren't searched, and one may lie lower.", "The slab is bare and stoichiometric. A learned potential (PET-OMat) chose its cut and starting positions, from which r²SCAN+U relaxed it.", "The remaining notes are on the crystal's structure and ground state.", "In our tests on oxides, the gap in r²SCAN with a U missed measured ones by 0.5 eV on average, and was about as often too wide as too narrow.", "r²SCAN+U can choose the wrong magnetic order, or give one to a crystal that really has none."], "caution": "Some of these results are doubtful; see the notes after them.", "values": {"mean_surface_energy_J_per_m2": null, "ionisation_energy_eV": null, "electron_affinity_eV": null}, "structure": {"cell": {"a": 14.284, "b": 5.765, "c": 5.051}, "sites": [["Fe", "4c", 0, 0.168, 0.25], ["Nb", "8d", 0.1607, 0.3171, 0.7453], ["O", "8d", 0.0807, 0.1155, 0.8985], ["O", "8d", 0.0966, 0.3987, 0.4234], ["O", "8d", 0.2444, 0.3736, 0.0724]], "relaxed_in": "r²SCAN+U (U = 2.5 eV on Fe)", "starting_structure": "a measured one from the Crystallography Open Database", "slab": {"atoms": 36, "thickness_A": 14.3, "surface_cell": {"a": 5.05, "b": 5.77, "gamma": 90.0}}}, "ground_state": {"method": "r²SCAN+U", "program": "dft", "energy_above_hull_meV_per_atom": 0, "magnetic_order": "antiferromagnetic", "kind_of_order_is_decided_in_this_method": false}, "notes_on_the_results": {"notes": ["The slab, or the cell that it's set against, may not have kept the crystal's state of spins and orbitals. So its figures are unreliable, and none is given as a value.", "The remaining notes are on the crystal's structure and ground state.", "The magnetic order is undecided, since the lowest states are too close to rank with confidence.", "The gap depends on the order: in r²SCAN+U and on the same k-points, another state, with a net moment of 4.0 μB per formula unit, has a gap that is 0.11 eV narrower."], "on_the_method": {"known_error": "None applies, since it gives no value."}}, "run_times": {"this_property": ["The learned potential PET-OMat, first guess at the structure, which DFT may not use (36 atoms): 11 s on 4 vCPUs (AMD EPYC).", "The learned potential PET-OMat, screening and relaxations of candidate slabs, 4 runs: from 2.5 min (at most 96 atoms, 1 face) to 12 min (at most 200 atoms, 11 faces) on 16 vCPUs (Intel Xeon), summing to 22 min.", "r²SCAN+U relaxation in a fixed cell, 6 runs (spin-polarised): from 1.7 min (36 atoms, 40 k-points, 7 steps) to 13 min (72 atoms, 8 k-points, cell with vacuum, 9 steps) on 16 vCPUs, summing to 30 min.", "r²SCAN+U single point, 6 runs (spin-polarised): from 12 s (36 atoms, 40 k-points) to 40 s (72 atoms, 8 k-points, cell with vacuum) on 16 vCPUs, summing to 2.5 min.", "r²SCAN+U single point with band energies (36 atoms, 18 k-points, bands at 1 k-point, spin-polarised): 11 s on 16 vCPUs (AMD EPYC).", "HSE06 single point with band energies (36 atoms, 18 k-points, bands at 2 k-points, spin-polarised): 2.2 min on 16 vCPUs (AMD EPYC).", "PBEsol+U single point (36 atoms, 9 k-points, spin-polarised): 7 s on 16 vCPUs (Intel Xeon).", "PBEsol+U single point (36 atoms, 9 k-points, spin-polarised): 9 s on 4 vCPUs (AMD EPYC 9R05).", "PBEsol+U search for the lowest filling of the orbitals (36 atoms, 9 k-points, spin-polarised, light settings): 3.8 min on 4 vCPUs (Intel Xeon 6975P-C).", "HSE06 single point with band energies (36 atoms, 18 k-points, bands at 2 k-points, spin-polarised): 10 min on 16 vCPUs (AMD EPYC).", "Together these used 18 vCPU-hours.", "These runs were for 3 cuts of its faces together."]}}